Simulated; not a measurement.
{"material": "amorphous SiO₂/largely crystalline HfO₂ with an oxide layer of Ac, at 3.6×10¹⁴ cations/cm²", "family": "thinner and thicker dipole layers between amorphous silica and largely crystalline hafnia", "design": {"dopant": "Ac", "codopant": null, "share": 50, "cations": 4}, "added_cations_1e14_per_cm2": {"Ac": 3.63}, "method": "Learned potentials made this structure. NEP89 quenched the two films, and PET-MAD relaxed them, and then, with every mass set to 25 u, melted the middle of the stack at 5000 K, held it at 3200 K for 4.5 ps, cooled it to 1400 K in 9 ps and then to 100 K, and relaxed it. r²SCAN at 500 eV (PAW, Γ point, dipole correction) then relaxed it for up to 12 steps, towards 0.12 eV/Å. Atoms tagged 0 stayed where the potentials put them, and those tagged 2 moved as one body. The undoped stacks' and crystalline oxides' values were calculated beforehand in the DFT code, with the same PAW files. A threshold shift is the vacuum step of a blank, which is the same stack with a layer of HfO₂, less this stack's. The blank's layer has as many cations as this one. What HSE06 adds to the blank is taken from a blank with eight. No cell was tested for whether bonds still join the silica to the hafnia.", "check_against_measurements": "At this dose the method failed its check. With La, Al and Y, mean shifts from the blank were 0.165 V off, where predicting no shift gives 0.166, though the three came out in the measured order. From the stack with no layer, which wasn't the check's zero, they were 0.05 V off. The measured values were interpolated or scaled from other doses, and the other elements and quantities are unchecked at this one. No measured shift was compared for Ac.", "limits": "There is no silicon channel, gate metal or fixed charge, and the layer was put at the interface by hand. The potentials have no explicit long-range electrostatics. PET-MAD's energies favour large dipoles more than r²SCAN's do, so it probably exaggerates differences between layers. The slab's free faces can set its gap. The melt's height is fixed by an assumed volume for each oxide, which the added thickness mostly repeats.", "note": "This is one small glass. Its step scatters from glass to glass by 0.6 to 1.2 V, depending on the layer, so only the mean of many is a prediction. A state's shares are as the DFT code divides it among the atoms, and another division would give other shares.", "zero_of_the_shifts": "The blank only adds HfO₂ to HfO₂, which should shift nothing, yet its vacuum step lies 0.21 ± 0.05 V from that of the stack with no layer, for an unknown cause. So the zero of these shifts is unsure by about that much, and those from the blank were mostly more negative than the measured ones.", "threshold_shift_of_all_cells_V": {"mean": -0.321, "standard_error": 0.074, "cells": 128, "mean_from_the_stack_with_no_layer": -0.108}, "r2SCAN": {"vacuum_step_hafnia_less_silica_eV": -0.148, "slab_gap_eV": 4.216, "highest_filled_state_shares": {"O": 0.95, "Si": 0.01, "Hf": 0.03, "Ac": 0.01}, "lowest_empty_state_shares": {"O": 0.72, "Si": 0.19, "Hf": 0.02, "Ac": 0.07}, "threshold_shift_V": -1.249, "largest_force_left_eV_per_angstrom": 0.108, "dopants": {"Ac": {"effective_coordination_number": 5.04, "oxygen_bond_angstrom": 2.495, "share_of_its_oxygens_on_Si": 0.41, "share_of_its_oxygens_on_Hf": 0.71}}, "Si_O_Si_bridges": 44, "oxygens_on_one_Si": 8, "O_O_bonds": 0}, "structure_from_the_learned_potentials": {"cell_angstrom": [10.5, 10.5, 28.0], "elements": "O Si Si Si O O O Si O O O Si Si O Si O Si Si Si O Si O O Si O O O Si Si O O O O O Si O O Si O O Si O O O O Si O O Si O O O O Si O Si O O O Si Si O O Si O O O O O O O O O O O O O O O Hf O O O Hf O O O Hf O O Hf O Hf O O O O Hf O O O Hf O O Hf O O Hf Hf Hf O O O Hf O Hf O O O O O Hf Hf Hf Hf O O O Hf Hf O O Hf O O O Hf Hf Hf O Hf O O O Ac O O O Ac Ac Ac O O O", "tags": "0011110000011011100100011010011000111010011111001101010011111000110111101221211111121212122121112112222112212112212122121212211112221222112122211111111111", "positions_angstrom": [[3.377, 3.662, 5.753], [4.443, 4.417, 6.737], [7.196, 6.648, 8.892], [10.024, 3.199, 13.164], [5.643, 5.349, 12.837], [8.43, 7.272, 12.569], [4.053, 10.207, 8.201], [3.452, 9.07, 7.199], [10.32, 10.194, 5.566], [0.429, 7.787, 6.85], [9.6, 4.135, 7.064], [3.977, 8.494, 11.673], [4.913, 0.143, 9.475], [0.727, 4.237, 5.109], [4.653, 5.143, 14.199], [4.306, 9.813, 10.735], [0.861, 7.889, 11.261], [1.226, 7.245, 8.198], [0.24, 4.218, 8.183], [9.983, 6.674, 14.486], [5.361, 7.169, 6.681], [0.87, 9.965, 8.021], [9.397, 2.346, 5.076], [8.755, 8.87, 12.347], [0.703, 1.245, 9.925], [4.699, 8.564, 6.294], [5.659, 5.112, 15.473], [9.644, 3.925, 5.477], [10.428, 0.563, 8.696], [2.345, 8.314, 11.758], [9.066, 10.397, 9.236], [4.219, 6.012, 6.614], [7.773, 5.666, 7.709], [6.551, 6.678, 5.689], [0.974, 2.741, 10.484], [4.748, 1.759, 9.756], [10.427, 3.698, 9.664], [0.819, 9.331, 6.521], [0.231, 3.377, 14.572], [2.749, 7.837, 8.036], [1.814, 3.294, 5.956], [8.135, 7.948, 9.194], [9.242, 4.636, 12.84], [0.438, 6.5, 12.009], [4.737, 4.298, 10.724], [9.646, 6.205, 12.996], [6.019, 4.172, 6.344], [0.948, 5.666, 8.294], [7.822, 9.49, 9.655], [6.452, 10.213, 9.184], [9.992, 1.498, 7.443], [10.306, 8.993, 11.86], [1.41, 1.772, 5.545], [4.043, 3.255, 9.7], [2.364, 9.515, 6.07], [7.235, 5.285, 6.199], [4.607, 7.083, 11.145], [2.529, 3.079, 10.234], [0.74, 7.785, 9.666], [8.179, 0.895, 14.023], [5.444, 5.668, 11.252], [4.112, 3.984, 8.261], [5.928, 7.349, 8.209], [10.37, 1.303, 5.862], [6.761, 5.897, 10.279], [9.036, 1.917, 13.07], [1.483, 3.366, 7.554], [7.713, 9.44, 11.265], [4.51, 9.022, 13.088], [8.762, 0.954, 15.51], [0.676, 2.922, 12.038], [8.346, 4.826, 5.083], [10.44, 9.916, 17.25], [3.495, 5.374, 21.107], [10.494, 0.123, 21.104], [8.827, 1.821, 18.949], [6.994, 7.901, 20.917], [5.111, 3.976, 18.954], [3.912, 6.597, 14.324], [3.397, 8.081, 18.741], [5.317, 6.717, 19.231], [1.754, 1.398, 19.275], [3.57, 1.282, 17.343], [10.495, 3.9, 22.493], [6.807, 1.519, 17.291], [8.743, 2.606, 22.864], [10.314, 4.509, 17.91], [1.744, 1.236, 21.386], [7.219, 4.39, 17.704], [5.244, 7.858, 22.872], [3.495, 3.898, 22.489], [7.11, 9.448, 16.975], [5.246, 1.235, 21.387], [0.349, 7.152, 17.205], [1.758, 6.777, 19.319], [1.565, 5.271, 15.768], [3.493, 2.647, 20.903], [8.573, 0.3, 17.37], [5.233, 1.467, 19.278], [1.748, 5.046, 22.923], [3.494, 0.12, 21.101], [8.744, 6.492, 21.404], [1.744, 2.606, 22.857], [6.688, 6.954, 17.027], [2.037, 3.173, 15.454], [8.745, 10.302, 22.92], [10.495, 5.376, 21.111], [7.008, 8.079, 18.732], [10.494, 9.155, 22.499], [1.8, 0.19, 17.515], [3.508, 6.584, 17.341], [5.244, 2.605, 22.859], [10.487, 2.651, 20.906], [1.747, 5.407, 17.788], [5.245, 5.045, 22.922], [10.411, 8.307, 18.816], [10.486, 7.902, 20.918], [8.742, 7.859, 22.879], [5.138, 9.212, 18.69], [6.993, 2.649, 20.904], [2.918, 9.106, 16.879], [8.744, 1.239, 21.389], [6.831, 2.818, 18.814], [5.247, 6.487, 21.4], [6.996, 3.898, 22.492], [8.642, 9.418, 18.988], [1.73, 9.318, 19.073], [3.282, 3.961, 17.109], [5.278, 0.204, 17.354], [3.495, 9.154, 22.496], [6.996, 5.374, 21.109], [1.746, 10.301, 22.917], [0.223, 2.811, 18.797], [5.243, 10.301, 22.918], [1.742, 7.859, 22.871], [8.746, 5.047, 22.924], [5.31, 5.413, 17.507], [3.493, 2.743, 18.79], [6.995, 9.153, 22.498], [1.875, 3.969, 19.24], [1.745, 6.488, 21.401], [6.995, 0.121, 21.104], [3.492, 7.899, 20.915], [8.722, 6.874, 19.085], [1.854, 7.494, 15.152], [0.948, 2.138, 17.018], [3.708, 3.806, 14.148], [2.468, 1.375, 14.775], [5.998, 8.246, 14.853], [8.902, 5.686, 16.546], [4.344, 1.119, 13.538], [6.639, 1.17, 13.756], [8.418, 9.728, 13.675], [5.004, 10.21, 15.451]]}, "structure_after_r2SCAN": {"cell_angstrom": [10.5, 10.5, 28.0], "elements": "O Si Si Si O O O Si O O O Si Si O Si O Si Si Si O Si O O Si O O O Si Si O O O O O Si O O Si O O Si O O O O Si O O Si O O O O Si O Si O O O Si Si O O Si O O O O O O O O O O O O O O O Hf O O O Hf O O O Hf O O Hf O Hf O O O O Hf O O O Hf O O Hf O O Hf Hf Hf O O O Hf O Hf O O O O O Hf Hf Hf Hf O O O Hf Hf O O Hf O O O Hf Hf Hf O Hf O O O Ac O O O Ac Ac Ac O O O", "tags": "0011110000011011100100011010011000111010011111001101010011111000110111101221211111121212122121112112222112212112212122121212211112221222112122211111111111", "positions_angstrom": [[3.377, 3.662, 5.753], [4.443, 4.417, 6.737], [7.216, 6.657, 8.879], [10.357, 3.172, 13.284], [5.946, 5.234, 12.78], [8.633, 7.263, 12.799], [4.053, 10.207, 8.201], [3.452, 9.07, 7.199], [10.32, 10.194, 5.566], [0.429, 7.787, 6.85], [9.6, 4.135, 7.064], [4.111, 8.395, 11.714], [4.935, 0.088, 9.492], [0.727, 4.237, 5.109], [5.053, 4.954, 14.205], [4.395, 9.72, 10.753], [0.971, 7.86, 11.249], [1.226, 7.245, 8.198], [0.24, 4.218, 8.183], [10.489, 6.731, 14.496], [5.361, 7.169, 6.681], [0.87, 9.965, 8.021], [9.397, 2.346, 5.076], [8.907, 8.857, 12.407], [0.706, 1.257, 9.919], [4.699, 8.564, 6.294], [6.141, 5.068, 15.416], [9.644, 3.925, 5.477], [10.428, 0.563, 8.696], [2.468, 8.223, 11.756], [9.077, 10.401, 9.258], [4.219, 6.012, 6.614], [7.773, 5.666, 7.709], [6.551, 6.678, 5.689], [1.03, 2.754, 10.461], [4.786, 1.712, 9.735], [10.443, 3.687, 9.657], [0.819, 9.331, 6.521], [0.702, 3.238, 14.622], [2.749, 7.837, 8.036], [1.814, 3.294, 5.956], [8.171, 7.947, 9.139], [9.527, 4.626, 13.145], [0.511, 6.439, 11.894], [4.841, 4.235, 10.702], [9.925, 6.208, 13.098], [6.019, 4.172, 6.344], [0.948, 5.666, 8.294], [7.865, 9.456, 9.693], [6.485, 10.171, 9.232], [9.992, 1.498, 7.443], [10.43, 8.973, 11.852], [1.41, 1.772, 5.545], [4.1, 3.22, 9.688], [2.364, 9.515, 6.07], [7.235, 5.285, 6.199], [4.696, 6.974, 11.146], [2.573, 3.066, 10.146], [0.781, 7.81, 9.657], [8.614, 0.901, 14.231], [5.571, 5.586, 11.242], [4.112, 3.984, 8.261], [5.928, 7.349, 8.209], [10.37, 1.303, 5.862], [6.86, 5.871, 10.252], [9.408, 1.873, 13.168], [1.483, 3.366, 7.554], [7.811, 9.306, 11.303], [4.714, 8.834, 13.125], [9.491, 0.745, 15.558], [0.854, 3.025, 12.01], [8.346, 4.826, 5.083], [11.203, 9.677, 17.252], [4.28, 5.173, 21.144], [11.279, -0.078, 21.141], [9.585, 1.612, 19.02], [7.779, 7.7, 20.954], [5.841, 3.766, 18.926], [4.273, 6.374, 14.315], [4.125, 7.89, 18.763], [6.14, 6.487, 19.256], [2.523, 1.202, 19.298], [4.352, 1.028, 17.393], [11.28, 3.699, 22.53], [7.585, 1.302, 17.344], [9.528, 2.405, 22.901], [11.036, 4.344, 18.101], [2.53, 1.036, 21.424], [7.926, 4.133, 17.632], [6.029, 7.658, 22.91], [4.28, 3.698, 22.527], [7.883, 9.243, 17.091], [6.031, 1.035, 21.424], [1.079, 6.949, 17.284], [2.52, 6.587, 19.364], [2.068, 5.067, 15.859], [4.278, 2.446, 20.941], [9.35, 0.087, 17.437], [6.015, 1.266, 19.316], [2.533, 4.845, 22.961], [4.28, -0.08, 21.138], [9.53, 6.291, 21.441], [2.529, 2.405, 22.895], [7.46, 6.726, 17.016], [2.548, 2.987, 15.505], [9.53, 10.102, 22.958], [11.28, 5.175, 21.148], [7.796, 7.858, 18.757], [11.279, 8.955, 22.537], [2.547, 0.01, 17.52], [4.26, 6.343, 17.406], [6.03, 2.404, 22.896], [11.272, 2.45, 20.943], [2.491, 5.199, 17.846], [6.03, 4.844, 22.96], [11.174, 8.116, 18.871], [11.271, 7.702, 20.955], [9.527, 7.659, 22.916], [5.875, 8.983, 18.719], [7.778, 2.448, 20.942], [3.611, 8.869, 16.901], [9.529, 1.038, 21.427], [7.582, 2.606, 18.839], [6.032, 6.287, 21.438], [7.781, 3.697, 22.529], [9.434, 9.226, 19.067], [2.495, 9.141, 19.11], [3.877, 3.679, 17.091], [6.078, -0.04, 17.379], [4.28, 8.953, 22.533], [7.782, 5.173, 21.146], [2.531, 10.1, 22.955], [0.971, 2.626, 18.878], [6.029, 10.1, 22.956], [2.527, 7.659, 22.908], [9.532, 4.846, 22.962], [6.091, 5.232, 17.534], [4.244, 2.522, 18.806], [7.78, 8.953, 22.536], [2.656, 3.764, 19.299], [2.53, 6.288, 21.438], [7.781, -0.08, 21.141], [4.277, 7.698, 20.953], [9.48, 6.673, 19.141], [2.347, 7.422, 15.224], [1.576, 1.931, 17.079], [4.174, 3.589, 14.172], [3.012, 1.131, 14.968], [6.457, 7.785, 14.867], [9.703, 5.401, 16.547], [4.94, 0.863, 13.749], [7.129, 1.449, 14.258], [8.58, 9.781, 13.677], [5.75, 9.882, 15.501]]}, "run_times": ["melt and quench of 2 cells with the learned potential PET-MAD, 64 runs (154 atoms): 1,925 to 4,629 s each on 4 vCPUs (AMD EPYC, Intel Xeon).", "r²SCAN relaxation, 128 runs (154 atoms): 229 to 1,231 s each on 16 vCPUs (AMD EPYC, Intel Xeon).", "HSE06 single point, 4 runs (154 atoms): 626 to 1,275 s each on 16 vCPUs (AMD EPYC)."]}